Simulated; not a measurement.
{"formula": "ZrCuSn2", "space_group": "P4/nmm", "property": "electron–phonon coupling and superconductivity", "method": {"name": "Harmonic phonons and their coupling to the electrons by linear response in r²SCAN, without spin–orbit coupling, and then the isotropic Eliashberg equations, with an assumed μ* of 0.13, the conventional value (arXiv:cond-mat/9604124), which we take at the phonons' root mean square energy", "program": "dft", "known_error": "In our tests on 39 superconductors it gave 0.3 to 5.5 times the measured transition temperature, and typically 1.3 times, on 20 its λ was typically 1.5 times the value inferred from experiment, and a few metals that hardly superconduct, or don't, got transitions of up to 12 K."}, "notes": ["The mesh of phonons stands for a supercell 12 Å wide. The electrons' smearing of 0.4 eV, with which the phonons were calculated, can hide a weak charge-density wave. For the sums over the Fermi surface, the phonons and their coupling were interpolated onto a much denser mesh.", "Our own script gets the gap at 0 K, which is Δ and not 2Δ, from the isotropic transition by Mitrović's fit, the coherence length from that gap, and the penetration depth from λ and the plasma energy, as means over directions for a crystal without defects."], "caution": "Some of these results are doubtful; see the notes after them.", "structure": {"origin_choice": 2, "cell": {"a": 4.158, "c": 9.289}, "sites": [["Zr", "2c", 0.25, 0.25, 0.2492], ["Cu", "2a", 0.75, 0.25, 0], ["Sn", "2b", 0.75, 0.25, 0.5], ["Sn", "2c", 0.25, 0.25, 0.8291]], "relaxed_in": "r²SCAN", "starting_structure": "a calculated one from the Materials Cloud three-dimensional crystals database, as copied in the data set Massive Atomic Diversity"}, "values": {"electron_phonon_coupling_lambda": 0.51, "lambda_by_the_element_that_moves": {"Zr": 0.12, "Cu": 0.12, "Sn": 0.27}, "three_lowest_branches_share_of_lambda_percent": 33, "most_strongly_coupled_share_of_the_zone_that_gives_half_of_lambda_percent": 45, "superconducting_temperature_K": 0.88, "superconducting_temperature_at_other_mu_star_K": {"0.10": 1.5, "0.16": 0.46}, "superconducting_temperature_anisotropic_K": 1.0, "superconducting_temperature_by_mcmillans_formula_K": 1.1, "superconducting_temperature_by_allen_and_dynes_formula_K": 1.1, "superconducting_gap_meV": 0.13, "london_penetration_depth_nm": 54, "coherence_length_nm": 590, "sommerfeld_coefficient_with_phonon_enhancement_mJ_per_K2_per_mol_of_formula_units": 6.8, "states_of_both_spins_at_fermi_level_per_eV_per_atom": 0.48, "plasma_energy_eV": 4.5, "root_mean_square_fermi_speed_1e6_m_per_s": 0.57, "coupling_weighted_logarithmic_mean_phonon_energy_meV": 11, "coupling_weighted_root_mean_square_phonon_energy_meV": 15, "lambda_times_mean_square_phonon_energy_meV2": 110, "phonon_energy_below_which_half_of_lambda_lies_meV": 12, "highest_phonon_energy_meV": 27}, "ground_state": {"method": "r²SCAN", "program": "dft", "energy_above_hull_meV_per_atom": 0, "magnetic_order": "none"}, "notes_on_the_results": {"notes": ["The anisotropic transition temperature is from equations that let the gap vary over the Fermi surface, and follow the density of states away from the Fermi level. At a quarter of that temperature, the middle 90% of the states at the Fermi level have gaps of 0.094 to 0.184 meV, a spread of 62% of their mean. With a transition under 1 K, that spread is unsure, and isn't among the values.", "With an eighth of the points on the mesh for the Fermi surface, λ comes out within 1%, and the transition within 0.1 K. The full mesh's density of states is within 3% of the converged one. The phonons' own mesh wasn't refined. At q = (0, 0, 0.5), q = (0.5, 0, 0.5) and q = (0.5, 0.5, 0.5) in the reciprocal axes of the cell that is given, where a distortion would double the primitive cell, the phonons are merely interpolated, so an instability there could be missed."]}, "run_times": {"this_property": ["r²SCAN single point, 2 runs (8 atoms): 8 s (64 k-points) and 17 s (576 k-points) on 4 vCPUs (AMD EPYC).", "r²SCAN relaxation (8 atoms, 256 k-points, 4 steps): 18 s on 4 vCPUs (AMD EPYC).", "r²SCAN DFPT electron–phonon coupling with its ground state, Boltzmann resistivity and Eliashberg equations (8 atoms, 216 k-points, 8-point q-mesh, 4,096-point fine k- and q-mesh): 25 min on 60 vCPUs (Intel Xeon).", "Together these used 25 vCPU-hours."]}}